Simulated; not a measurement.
{"film": "amorphous In–Ga oxide (In:Ga = 1:5)", "defect": "one added H", "series": "Added H atoms in amorphous In–Ga oxide (In:Ga = 1:5), from site to site", "method": "Plane-wave PAW DFT in our DFT code, at the one k-point (¼, ¼, ¼) and at the film's own fixed lattice. r²SCAN found the structures, with the middle of a smooth cutoff at 330 eV in the searches and then at 540 eV. HSE06, DD-PBE0 and HISS are single points at those structures, at 510 eV. DD-PBE0 has 1/ε∞ = 0.298 of exact exchange, by the film's calculated ε∞, and HISS is a double range-separated hybrid. An even number of electrons was relaxed without spin, and then tested for a lower magnetic state in r²SCAN, but in the hybrids only at saddles with a narrow gap. \"HSE06, relaxed\" is no single point, but has each structure converged again in HSE06. At each charge DFT relaxed starting structures about the site, and for a full shell that stayed there a learned potential proposed more. The lowest form at the site was taken, which needn't be the lowest in the cell. Where hops were searched, it then settled, step by step, into any lower minimum that it reaches with its electrons kept, either over less than 0.2 eV or, if that minimum is no hop away, by a way no higher than its lowest hop. Values are for the settled form unless they say otherwise. H was searched throughout one sphere, of radius 3.5 Å about an O, so its forms lie at different places. At +1 it's a hydroxyl. At −1 it was searched as H⁻ on metal, and separately as a hydroxyl beside two electrons that metals trap within 4.2 Å of the H, and a level takes the lower of those in each method unless it says otherwise. That second search mostly began by drawing two metals together as the O between them made way. It had no learned potential, hops or settling, so how fast its form arises is unknown, and charge 0 wasn't started from it. A hop moves an O or H by over 1.5 Å to another site, or changes what an H is bonded to. It keeps any trapped electrons at every minimum and saddle on its way, and in r²SCAN has a barrier back of at least 0.15 eV. Its barrier is r²SCAN's highest saddle over the start, with no zero-point energy or correction for images. Where it has several, those within 0.1 eV of that one were tested too, and some lower ones, as where its prefactor is large. Its rate adds the waiting time over any of them that lengthens the wait by a quarter or more in some method. An untested one may still be the slowest. A rate is along that one way, and counts no time in any minimum but the start. A hop's end may fall further. A single hop may be undone, so these aren't the activation energies of diffusion. Climbing-image nudged elastic bands (NEBs) ran towards the likeliest neighbouring minima. A saddle was sought at each hump, and any that converged was relaxed down both sides, until saddles, or NEBs with no hump, joined the two ends, or a few rounds had run. The lowest hops found are given, with each sort of end in turn. Rates are from harmonic transition-state theory with quantum modes and no thermal expansion, times Skodje and Truhlar's tunnelling factor for a parabolic barrier. A prefactor is one saddle's rate divided by exp(−barrier/kT), so it includes the zero-point energy, which the barrier leaves out. Every method's rate has r²SCAN's prefactor, in which any other mode within 15 cm⁻¹ of zero counts as 15. The modes are the whole cell's, at the lower cutoff. Structures and charges are r²SCAN's. In, Ga and Zn count as bonded to O within 2.65, 2.35 and 2.5 Å, and to H within 2.45, 2.2 and 2.25. A bond to O is broken or made if it passes that by 0.15 Å on both sides. Coordinates are in Å from the O, the vacant site, the H or the middle of two H.", "film's_making": "The film is modelled by 8 cubic, periodic and stoichiometric cells of 180 atoms, with no surface and no hydrogen of their own. A learned potential cooled each from a melt, at 10 K/ps from 1,900 to 700 K, at no pressure. r²SCAN relaxed the cells to zero pressure, though a cube keeps a shear stress of about 1 GPa, and aged them: it put a vacancy (neutral, and +2) or a proton at each O, or a hydride beside each metal atom, relaxed, undid that and relaxed again, and kept any form that was over 0.04 eV lower with no O–O or metal–metal bond. A wider search can still find lower ones. A sputtered or ALD film isn't made so, and its structure may differ.", "known_errors": "At 34 sites r²SCAN's search was repeated with twice the effort and another seed. Of their 50 lowest barriers, 37 stayed within 0.05 eV. The rest moved by a median of 24%, and three several-fold, mostly as the defect began in another form. At the full cutoff and with opposite finite differences, 12 hops' r²SCAN prefactors moved by 0.08 of a decade (root mean square; 20%), but the harmonic approximation itself wasn't tested. Converged again in cells eight times as large, in r²SCAN at the lower cutoff, 61 barriers moved by 0.10 eV (root mean square; 12% of their mean), and most where the defect rearranges the film widely. Nine more had saddles whose filled level lay over r²SCAN's conduction edge or within 0.3 eV of it, and at least four of those ionised. Even with their electrons kept at the defect, the nine fell by 25% on average (17% in HSE06 at those structures), and two by over 75%. At the same structures, 31 r²SCAN barriers differed in VASP by 0.05 eV (root mean square; 6%). Against the RPA at the same structures, 36 barriers of defects with H were on average 12% lower in r²SCAN, and 7 to 8% in HSE06 and DD-PBE0, while HISS's scattered by 12%. For 24 of bare vacancies, the root mean square difference was 5% in HSE06 and DD-PBE0, 10% in r²SCAN and 14% in HISS. ", "lab_check": "We found no measurement of single hops in a film, or of H⁻'s, so only H⁺'s long-range diffusion was tested. For H⁺ in crystalline In₂O₃, HSE06's diffusivity at 450 °C was 6 times the measured one, within our bar of 30 times, but its activation energy was 44% (0.21 eV) too high, which misses our bar of 25%. In amorphous InGaZnO₄, HSE06's diffusivity (a geometric mean of eight cells) was off from four measured ones by a factor of 12 (from the logarithms' root mean square), within the bar of 30, being about 12 times too low at 100 °C and 19 times too high at 400. Its activation energy was 54% (0.44 eV) over the slope through those four, which misses the bar of 25%, and the other methods' were 46 to 68% over. The search was widened after the first comparison, in which HSE06 had a factor of 14 and 61%. The four are from one study, by way of a later paper's figure, of films rich in H whose ratio we took to be 1:1:1, and don't lie on one line: deuterium's slope up to 200 °C is 0.89 eV, and H's from 300 °C is 1.29. In crystalline ZnO, where we set no bar as measured slopes disagree, HSE06's diffusivity at 300 °C was about 85 times two measured ones, which traps may lower. Models of films' anneals and transistors' drift that were built on like calculations have missed their tests against measurements.", "cell": {"atoms": "In12 Ga60 O108", "side_Å": 12.96, "film's_density_g/cm³": 5.5}, "site": "cell 5, site 128, an O that was chosen at random, apart from its cell's others", "charges": [{"charge": "+1", "start": {"hydrogen_is": "a hydroxyl", "hydrogen": [{"nearest_O_Å": 0.974, "next_O_Å": 2.08, "between_those_O_Å": 2.86, "nearest_O's_metals": "Ga at 1.94 Å (5 O), Ga at 2.02 Å (5 O)", "Bader_charge_e": 0.61}]}, "search": "22 relaxations at neighbouring places, 33 NEBs and 41 saddles", "hops": [{"hop": "the proton moves to another O", "saddles_on_the_way": 2, "at_the_highest": "H turns on its O", "H_moves_Å": [2.46], "film's_change": {"furthest_move": "In by 1.34 Å", "move_over_0.5_Å": "1 In and 1 Ga", "bonds_broken": "2 In–O and 2 Ga–O", "bonds_made": "2 In–O and 1 Ga–O"}, "saddle": {"its_unstable_mode_moves_most": "H", "hydrogen": [{"nearest_O_Å": 0.975, "next_O_Å": 2.16, "between_those_O_Å": 2.86, "nearest_O's_metals": "Ga at 1.84 Å (4 O), Ga at 1.99 Å (4 O)", "Bader_charge_e": 0.62}], "atoms_within_3.5_Å_of_the_moving_H_xyz": "H 0.00 0.00 0.00; O 0.01 0.93 -0.29; O -1.49 -0.99 1.20; Ga -1.12 1.74 0.90; O 1.25 -1.72 0.82; O 0.53 -1.11 -2.24; Ga -0.02 1.18 -2.27; Ga 0.79 -2.34 -0.83; O 0.74 0.24 2.62; Ga 2.30 0.39 1.61; O 3.02 0.83 -0.04; In 0.01 -1.70 2.64; O -1.62 0.34 -2.72; Ga -1.54 -1.58 -2.38; O -0.88 -2.95 -1.18; O 1.73 1.73 -2.36; O -2.38 2.53 -0.29", "imaginary_wavenumber_cm⁻¹": 82}, "end": {"hydrogen_is": "a hydroxyl", "hydrogen": [{"nearest_O_Å": 0.968, "next_O_Å": 2.27, "between_those_O_Å": 2.85, "nearest_O's_metals": "Ga at 1.89 Å (5 O), Ga at 1.97 Å (4 O)", "Bader_charge_e": 0.6}]}, "end_over_the_start_eV": {"r²SCAN": 0.56, "HSE06": 0.6, "DD-PBE0": 0.61, "HISS": 0.61, "HSE06, relaxed": 0.6}, "barrier_eV": {"r²SCAN": 0.85, "HSE06": 0.89, "DD-PBE0": 0.9, "HISS": 0.9, "HSE06, relaxed": 0.89}, "barrier's_range_across_methods": {"eV": 0.05, "percent_of_their_mean": 6}, "zero-point_change_eV": -0.02, "rates": {"100 °C": {"prefactor_THz": 14.0, "log10_of_the_rate_per_second": {"r²SCAN": 1.7, "HSE06": 1.1, "DD-PBE0": 1.0, "HISS": 1.0, "HSE06, relaxed": 1.1}, "range_in_decades": 0.7, "H's_rate_over_D's": 1.1}, "250 °C": {"prefactor_THz": 14.0, "log10_of_the_rate_per_second": {"r²SCAN": 5.0, "HSE06": 4.6, "DD-PBE0": 4.5, "HISS": 4.5, "HSE06, relaxed": 4.6}, "range_in_decades": 0.5, "H's_rate_over_D's": 1.1}, "400 °C": {"prefactor_THz": 14.0, "log10_of_the_rate_per_second": {"r²SCAN": 6.8, "HSE06": 6.5, "DD-PBE0": 6.4, "HISS": 6.4, "HSE06, relaxed": 6.5}, "range_in_decades": 0.4, "H's_rate_over_D's": 1.1}}}, {"hop": "the proton moves to another O", "saddles_on_the_way": 1, "H_moves_Å": [2.02], "film's_change": {"furthest_move": "Ga by 0.91 Å", "move_over_0.5_Å": "2 Ga, 1 O and 1 In", "bonds_broken": "1 In–O and 3 Ga–O", "bonds_made": "2 In–O and 3 Ga–O"}, "saddle": {"its_unstable_mode_moves_most": "H", "hydrogen": [{"nearest_O_Å": 1.207, "next_O_Å": 1.25, "between_those_O_Å": 2.46, "nearest_O's_metals": "Ga at 1.92 Å (5 O), In at 2.06 Å (4 O)", "Bader_charge_e": 0.61}], "atoms_within_3.5_Å_of_the_moving_H_xyz": "H 0.00 0.00 0.00; O 0.12 -0.62 1.03; O -0.10 0.61 -1.09; Ga -1.84 1.20 -0.62; In 2.06 0.02 1.33; O -2.30 -0.68 -0.85; In -0.84 -1.26 -2.20; O 2.10 1.71 0.08; Ga 0.76 2.46 -1.12; Ga -0.78 -0.69 2.72; O 0.00 -2.86 -1.12; O -0.96 2.92 -0.38; O -2.95 1.07 0.88; Ga -0.61 -3.21 0.55; O 2.92 -0.01 -1.81", "imaginary_wavenumber_cm⁻¹": 860}, "end": {"hydrogen_is": "a hydroxyl", "hydrogen": [{"nearest_O_Å": 0.984, "next_O_Å": 1.87, "between_those_O_Å": 2.81, "nearest_O's_metals": "Ga at 1.95 Å (5 O), In at 2.10 Å (4 O)", "Bader_charge_e": 0.61}]}, "end_over_the_start_eV": {"r²SCAN": 0.76, "HSE06": 0.76, "DD-PBE0": 0.77, "HISS": 0.79, "HSE06, relaxed": 0.75}, "barrier_eV": {"r²SCAN": 0.92, "HSE06": 0.94, "DD-PBE0": 0.98, "HISS": 1.06, "HSE06, relaxed": 0.94}, "barrier's_range_across_methods": {"eV": 0.14, "percent_of_their_mean": 15}, "zero-point_change_eV": -0.13, "rates": {"100 °C": {"prefactor_THz": 760.0, "log10_of_the_rate_per_second": {"r²SCAN": 2.5, "HSE06": 2.2, "DD-PBE0": 1.6, "HISS": 0.6, "HSE06, relaxed": 2.2}, "range_in_decades": 1.9, "H's_rate_over_D's": 3.1}, "250 °C": {"prefactor_THz": 260.0, "log10_of_the_rate_per_second": {"r²SCAN": 5.6, "HSE06": 5.3, "DD-PBE0": 4.9, "HISS": 4.2, "HSE06, relaxed": 5.4}, "range_in_decades": 1.4, "H's_rate_over_D's": 2.4}, "400 °C": {"prefactor_THz": 150.0, "log10_of_the_rate_per_second": {"r²SCAN": 7.3, "HSE06": 7.1, "DD-PBE0": 6.8, "HISS": 6.3, "HSE06, relaxed": 7.2}, "range_in_decades": 1.1, "H's_rate_over_D's": 2.1}}}, {"hop": "the proton moves to another O", "saddles_on_the_way": 2, "H_moves_Å": [2.78], "film's_change": {"furthest_move": "In by 1.38 Å", "move_over_0.5_Å": "1 In, 1 Ga and 1 O", "bonds_broken": "1 In–O and 2 Ga–O", "bonds_made": "2 In–O and 3 Ga–O"}, "saddle": {"its_unstable_mode_moves_most": "O", "hydrogen": [{"nearest_O_Å": 1.018, "next_O_Å": 1.68, "between_those_O_Å": 2.65, "nearest_O's_metals": "Ga at 1.96 Å (5 O), Ga at 2.05 Å (5 O), In at 2.28 Å (5 O)", "Bader_charge_e": 0.61}], "moving_O's_metals": "Ga at 1.87 Å (5 O), Ga at 1.94 Å (5 O)", "atoms_within_3.5_Å_of_the_moving_O_xyz": "O 0.00 0.00 0.00; H -0.91 -0.26 -1.39; Ga -1.57 0.18 1.00; Ga 0.67 1.81 0.15; O -0.95 2.01 1.31; O -1.42 -0.81 -2.08; O -2.06 -1.66 0.76; In -0.94 -2.55 -0.70; O 2.18 0.75 1.66; In 1.77 -1.24 1.93; O 2.02 1.82 -1.09; O -2.83 0.80 -0.38; O 2.83 -1.22 0.01; O 0.65 -2.32 -2.00; O -0.72 2.95 -1.20; Ga 2.37 -1.77 -1.67; O 0.08 -2.00 2.76; Ga 0.21 -1.00 -3.33", "imaginary_wavenumber_cm⁻¹": 66}, "end": {"hydrogen_is": "a hydroxyl", "hydrogen": [{"nearest_O_Å": 0.977, "next_O_Å": 2.23, "between_those_O_Å": 2.99, "nearest_O's_metals": "Ga at 2.00 Å (5 O), Ga at 2.12 Å (5 O), In at 2.28 Å (5 O)", "Bader_charge_e": 0.59}]}, "end_over_the_start_eV": {"r²SCAN": 0.86, "HSE06": 0.96, "DD-PBE0": 1.01, "HISS": 1.11, "HSE06, relaxed": 0.96}, "barrier_eV": {"r²SCAN": 1.04, "HSE06": 1.15, "DD-PBE0": 1.22, "HISS": 1.37, "HSE06, relaxed": 1.16}, "barrier's_range_across_methods": {"eV": 0.33, "percent_of_their_mean": 28}, "zero-point_change_eV": -0.07, "rates": {"100 °C": {"prefactor_THz": 170.0, "log10_of_the_rate_per_second": {"r²SCAN": 0.2, "HSE06": -1.3, "DD-PBE0": -2.2, "HISS": -4.2, "HSE06, relaxed": -1.4}, "range_in_decades": 4.5, "H's_rate_over_D's": 1.1}, "250 °C": {"prefactor_THz": 120.0, "log10_of_the_rate_per_second": {"r²SCAN": 4.1, "HSE06": 3.0, "DD-PBE0": 2.3, "HISS": 0.9, "HSE06, relaxed": 3.0}, "range_in_decades": 3.2, "H's_rate_over_D's": 1.1}, "400 °C": {"prefactor_THz": 100.0, "log10_of_the_rate_per_second": {"r²SCAN": 6.2, "HSE06": 5.4, "DD-PBE0": 4.9, "HISS": 3.8, "HSE06, relaxed": 5.3}, "range_in_decades": 2.5, "H's_rate_over_D's": 1.1}}}]}, {"charge": "−1", "start": {"hydrogen_is": "H on metal", "hydrogen": [{"nearest_O_Å": 2.294, "its_metals": "In at 1.78 Å (4 O), In at 1.96 Å (5 O)", "Bader_charge_e": -0.43}]}, "search": "40 relaxations at neighbouring places, 23 NEBs and 29 saddles", "ionising": "It can give electrons to the conduction band, as it becomes a hydroxyl. In r²SCAN the lowest such way found has its top 0.67 eV over the start. That is only an upper bound, and has no rate, since the band lies well over its true edge at this k-point.", "hops": [{"hop": "H moves among the metals", "saddles_on_the_way": 4, "H_moves_Å": [3.08], "film's_change": {"furthest_move": "O by 0.82 Å", "move_over_0.5_Å": "5 O, 2 Ga and 1 In", "bonds_broken": "1 In–O and 6 Ga–O", "bonds_made": "6 Ga–O"}, "saddle": {"its_unstable_mode_moves_most": "H", "hydrogen": [{"nearest_O_Å": 1.908, "its_metals": "In at 1.67 Å (4 O), In at 2.31 Å (5 O)", "Bader_charge_e": -0.26}], "atoms_within_3.5_Å_of_the_moving_H_xyz": "H 0.00 0.00 0.00; In -0.86 1.38 -0.38; O 1.49 -0.72 0.94; In 2.14 0.08 -0.86; O 1.06 -1.78 -1.40; O -2.33 0.57 0.99; Ga 0.84 -2.51 0.29; O 0.92 1.47 -2.04; O -2.08 -1.28 -1.21; Ga -2.34 -1.31 0.62; O -0.85 -2.40 1.23; O -0.05 3.31 -0.25; O 2.64 2.07 -0.23", "imaginary_wavenumber_cm⁻¹": 191}, "end": {"hydrogen_is": "H on metal", "hydrogen": [{"nearest_O_Å": 2.318, "its_metals": "In at 1.70 Å (4 O)", "Bader_charge_e": -0.28}]}, "end_over_the_start_eV": {"r²SCAN": 0.13, "HSE06": 0.25, "DD-PBE0": 0.31, "HISS": 0.47, "HSE06, relaxed": 0.23}, "barrier_eV": {"r²SCAN": 0.28, "HSE06": 0.35, "DD-PBE0": 0.4, "HISS": 0.55, "HSE06, relaxed": 0.35}, "barrier's_range_across_methods": {"eV": 0.27, "percent_of_their_mean": 70}, "zero-point_change_eV": -0.06, "rates": {"100 °C": {"prefactor_THz": 50.0, "log10_of_the_rate_per_second": {"r²SCAN": 9.9, "HSE06": 8.9, "DD-PBE0": 8.3, "HISS": 6.3, "HSE06, relaxed": 8.9}, "range_in_decades": 3.7, "H's_rate_over_D's": 1.3}, "250 °C": {"prefactor_THz": 40.0, "log10_of_the_rate_per_second": {"r²SCAN": 10.9, "HSE06": 10.2, "DD-PBE0": 9.7, "HISS": 8.3, "HSE06, relaxed": 10.2}, "range_in_decades": 2.6, "H's_rate_over_D's": 1.3}, "400 °C": {"prefactor_THz": 36.0, "log10_of_the_rate_per_second": {"r²SCAN": 11.5, "HSE06": 10.9, "DD-PBE0": 10.5, "HISS": 9.4, "HSE06, relaxed": 10.9}, "range_in_decades": 2.0, "H's_rate_over_D's": 1.2}}}, {"hop": "H moves among the metals", "saddles_on_the_way": 3, "H_moves_Å": [1.82], "film's_change": {"furthest_move": "O by 1.17 Å", "move_over_0.5_Å": "9 O, 2 In and 3 Ga", "bonds_broken": "1 In–O and 5 Ga–O", "bonds_made": "1 In–O and 5 Ga–O"}, "saddle": {"its_unstable_mode_moves_most": "H", "hydrogen": [{"nearest_O_Å": 2.161, "its_metals": "In at 1.69 Å (4 O), In at 2.44 Å (5 O)", "Bader_charge_e": -0.3}], "atoms_within_3.5_Å_of_the_moving_H_xyz": "H 0.00 0.00 0.00; In -0.43 1.55 0.53; O 1.34 -1.59 -0.58; O -1.89 -1.15 -0.50; In 2.41 0.36 -0.07; O 1.26 1.77 -1.32; O 1.74 0.31 1.88; O -1.96 0.76 1.75; Ga -2.20 -1.09 1.31; Ga 0.82 -2.52 0.89; O -0.69 -2.16 1.94; Ga 0.57 1.03 -2.80; O -1.14 0.42 -2.98; O -1.79 2.57 -0.82; Ga 1.22 -1.98 -2.38; In -2.86 0.19 -1.82", "imaginary_wavenumber_cm⁻¹": 84}, "end": {"hydrogen_is": "H on metal", "hydrogen": [{"nearest_O_Å": 2.267, "its_metals": "In at 1.73 Å (4 O), In at 2.08 Å (5 O)", "Bader_charge_e": -0.37}]}, "end_over_the_start_eV": {"r²SCAN": -0.1, "HSE06": 0.12, "DD-PBE0": 0.23, "HISS": 0.49, "HSE06, relaxed": 0.11}, "barrier_eV": {"r²SCAN": 0.33, "HSE06": 0.43, "DD-PBE0": 0.5, "HISS": 0.66, "HSE06, relaxed": 0.43}, "barrier's_range_across_methods": {"eV": 0.33, "percent_of_their_mean": 70}, "zero-point_change_eV": -0.07, "rates": {"100 °C": {"prefactor_THz": 140.0, "log10_of_the_rate_per_second": {"r²SCAN": 9.7, "HSE06": 8.3, "DD-PBE0": 7.4, "HISS": 5.3, "HSE06, relaxed": 8.4}, "range_in_decades": 4.5, "H's_rate_over_D's": 1.1}, "250 °C": {"prefactor_THz": 110.0, "log10_of_the_rate_per_second": {"r²SCAN": 10.9, "HSE06": 9.9, "DD-PBE0": 9.2, "HISS": 7.7, "HSE06, relaxed": 9.9}, "range_in_decades": 3.2, "H's_rate_over_D's": 1.0}, "400 °C": {"prefactor_THz": 94.0, "log10_of_the_rate_per_second": {"r²SCAN": 11.5, "HSE06": 10.7, "DD-PBE0": 10.2, "HISS": 9.0, "HSE06, relaxed": 10.8}, "range_in_decades": 2.5, "H's_rate_over_D's": 1.0}}}]}], "note_on_the_runs": "A run of rough relaxations has up to four, with the time of all and the steps of the longest.", "run_times": ["rough r²SCAN relaxations of a search, in our DFT code, 18 runs (181 atoms): 116 to 3,256 s each on 4 vCPUs (AMD EPYC, Intel Xeon).", "rough r²SCAN bands, with their saddles and descents, in our DFT code, 39 runs (181 atoms): 223 to 3,937 s each on 8 vCPUs (AMD EPYC, Intel Xeon).", "rough r²SCAN bands, with their saddles and descents, in our DFT code, 17 runs (181 atoms): 286 to 4,017 s each on 4 vCPUs (AMD EPYC, Intel Xeon).", "r²SCAN saddle search and single point, in our DFT code, 6 runs (181 atoms): 294 to 458 s each on 8 vCPUs (AMD EPYC, Intel Xeon).", "single points in HSE06, DD-PBE0, HISS, with the search for lower states, in our DFT code, 10 runs (181 atoms): 41 to 64 s each on one H100.", "HSE06 saddle search and single point, in our DFT code, 5 runs (181 atoms): 32 to 35 s each on one H100.", "r²SCAN relaxation and single point, in our DFT code, 5 runs (181 atoms): 222 to 580 s each on 8 vCPUs (AMD EPYC, Intel Xeon).", "HSE06 relaxation and single point, in our DFT code, 5 runs (181 atoms): 23 to 34 s each on one H100.", "the whole cell's rough r²SCAN force constants, by finite differences, in our DFT code, 10 runs (181 atoms): 205 to 278 s each on one H100.", "single points in r²SCAN, HSE06, DD-PBE0, HISS, with the search for lower states, in our DFT code, 5 runs (181 atoms): 46 to 77 s each on one H100."]}